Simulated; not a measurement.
{"formula": "Ba2NCl", "space_group": "R-3m", "property": "Seebeck coefficient against doping and temperature", "of": {"carriers": "electrons"}, "method": {"name": "Boltzmann equation at a constant relaxation time, on r²SCAN's bands with spin–orbit coupling and without rVV10", "program": "The DFT code and BoltzTraP2 26.3.1", "known_error": "In our only tests with gaps over 1 eV in r²SCAN, on three oxides and TiCoSb, whose gaps reach 2.2 eV, it fell short of all 14 measured coefficients, typically by a third."}, "notes": ["BoltzTraP2 interpolated the bands from 216 k-points that symmetry leaves distinct, and misses further points near the edges by about 1 meV.", "Each mass is that of one parabolic band with as many electrons and the same conductivity or Seebeck coefficient. Those are of the electrons alone, and count the undoped crystal's own among them.", "The values without an axis are for grains of all orientations side by side.", "While one sign of carrier conducts, the coefficient depends on how the relaxation time changes with energy, and not on its length. The second set of values has scattering in proportion to the density of states, which in doped crystals missed measurements by more, nearly always falling short, and sometimes had the wrong sign.", "The highest power factor is sought among the dopings of 10¹⁷ to 10²¹ per cm³ that give the coefficient the carriers' own sign, and leave the Fermi level within 0.5 eV of the gap.", "Doping only moves the Fermi level in the static crystal's bands, which is crude at 10²¹ per cm³. Phonon drag and polarons are left out, and whether the crystal can be so doped or so heated isn't calculated.", "The remaining notes are on the crystal's structure and ground state.", "The gap in r²SCAN+rVV10 is typically 20 to 30% too narrow, by our tests."], "caution": "Some of these results are doubtful; see the notes after them.", "values": {"net_doping_per_cm3": [1e+18, 1e+19, 1e+20, 1e+21], "seebeck_coefficient_microvolt_per_K": {"300 K": [-530, -334, -152, -41], "600 K": [-621, -423, -231, -79], "900 K": [-650, -476, -281, -111]}, "seebeck_coefficient_with_scattering_by_density_of_states_microvolt_per_K": {"300 K": [-481, -286, -115, -24], "600 K": [-572, -375, -187, -49], "900 K": [-616, -426, -233, -73]}, "seebeck_coefficient_by_axis_microvolt_per_K": {"a": {"300 K": [-531, -334, -152, -42], "600 K": [-622, -424, -232, -81], "900 K": [-648, -478, -284, -115]}, "c": {"300 K": [-529, -333, -150, -39], "600 K": [-618, -420, -228, -74], "900 K": [-653, -470, -275, -102]}}, "conductivity_over_relaxation_time_1e18_per_ohm_m_s": {"300 K": [0.049, 0.49, 4.9, 46], "600 K": [0.048, 0.48, 4.8, 45], "900 K": [0.051, 0.47, 4.7, 44]}, "conductivity_over_relaxation_time_by_axis_1e18_per_ohm_m_s": {"a": {"300 K": [0.051, 0.51, 5.1, 48], "600 K": [0.05, 0.5, 5.0, 48], "900 K": [0.054, 0.49, 4.9, 48]}, "c": {"300 K": [0.045, 0.45, 4.5, 40], "600 K": [0.044, 0.43, 4.3, 39], "900 K": [0.045, 0.42, 4.1, 37]}}, "undoped_seebeck_coefficient_microvolt_per_K": {"600 K": -727, "900 K": -558}, "undoped_seebeck_coefficient_with_scattering_by_density_of_states_microvolt_per_K": {"600 K": -1017, "900 K": -703}, "undoped_seebeck_coefficient_by_axis_microvolt_per_K": {"a": {"600 K": -674, "900 K": -520}, "c": {"600 K": -859, "900 K": -656}}, "undoped_conductivity_over_relaxation_time_1e18_per_ohm_m_s": {"600 K": 0.00018, "900 K": 0.015}, "undoped_conductivity_over_relaxation_time_by_axis_1e18_per_ohm_m_s": {"a": {"600 K": 0.00019, "900 K": 0.017}, "c": {"600 K": 0.00015, "900 K": 0.013}}, "undoped_carriers_of_each_sign_per_cm3": {"600 K": 3100000000000000.0, "900 K": 2.9e+17}, "fermi_level_above_the_conduction_band_bottom_eV": {"300 K": [-0.09, -0.03, 0.05, 0.26], "600 K": [-0.24, -0.12, 0.01, 0.25], "900 K": [-0.41, -0.24, -0.05, 0.23]}, "conductivity_mass_in_electron_masses": {"300 K": [0.57, 0.57, 0.58, 0.62], "600 K": [0.59, 0.59, 0.59, 0.63], "900 K": [0.6, 0.6, 0.61, 0.64]}, "seebeck_mass_in_electron_masses": {"300 K": [1.3, 1.3, 1.3, 1.4], "600 K": [1.3, 1.3, 1.3, 1.4], "900 K": [1.4, 1.4, 1.4, 1.4]}, "highest_power_factor_over_relaxation_time_1e10_W_per_m_K2_s": {"300 K": 11, "600 K": 31, "900 K": 56}, "doping_at_that_power_factor_per_cm3": {"300 K": 1e+20, "600 K": 4e+20, "900 K": 7e+20}, "seebeck_coefficient_at_that_power_factor_microvolt_per_K": {"300 K": -131, "600 K": -133, "900 K": -138}, "gap_of_these_bands_eV": 1.2}, "structure": {"cell": {"a": 4.075, "c": 22.747}, "sites": [["Ba", "6c", 0, 0, 0.2686], ["N", "3a", 0, 0, 0], ["Cl", "3b", 0, 0, 0.5]], "relaxed_in": "r²SCAN+rVV10", "starting_structure": "a calculated one from the Materials Project"}, "ground_state": {"method": "r²SCAN+rVV10", "program": "dft", "energy_above_hull_meV_per_atom": 0, "magnetic_order": "none"}, "notes_on_the_results": {"notes": ["The undoped crystal's own electrons and holes change the coefficient by 10 μV/K or more up to 10¹⁸ per cm³ at 900 K, and the second set's often at heavier doping and lower temperature too. Those values hang on the gap, and on giving electrons and holes the same relaxation time. r²SCAN usually makes a gap too narrow. HSE06 gives these bands a gap of 1.88 eV.", "The bands have a gap of 1.20 eV, against a gap of 1.21 eV without spin–orbit coupling.", "Within 0.3 eV of their bottom, the conduction bands have minima at the zone-boundary point k = (0, 0.5, 1) (3 valleys). Here k is in the reciprocal axes of the conventional cell. Valleys with a barrier of under 15 meV between them count as one.", "The undoped values hang on the gap, and the coefficient above all on the assumption that electrons and holes have the same relaxation time. At 600 K they hold only for a perfect crystal, since a real one's defects can outnumber so few carriers. At 600 K the coefficient can be tens of μV/K off, since the sums count no state over 18 kT from the Fermi level. At 300 K the gap is too wide for the sums to give them."]}, "run_times": {"this_property": ["r²SCAN single point, 2 runs (4 atoms): 4 s (100 k-points) and 5 s (392 k-points) on 4 vCPUs (AMD EPYC).", "r²SCAN single point with band energies, 2 runs (4 atoms, 100 k-points): 3 s (bands at 68 k-points) and 4 s (bands at 5 k-points) on 4 vCPUs (AMD EPYC).", "r²SCAN+SOC single point with band energies, 2 runs (4 atoms, 100 k-points): 11 s (bands at 48 k-points) and 15 s (bands at 75 k-points) on 4 vCPUs (Intel Xeon).", "r²SCAN+SOC single point with band energies (4 atoms, 100 k-points, bands at 125 k-points): 12 s on 16 vCPUs (AMD EPYC).", "BoltzTraP2, band interpolation and Boltzmann transport (4 atoms, 4 bands, 216 irreducible k-points): 5 s on 4 vCPUs (AMD EPYC).", "BoltzTraP2, band interpolation and search for valleys (4 atoms, 4 bands, 216 irreducible k-points): 4 s on 4 vCPUs (AMD EPYC).", "Together these used 6.6 vCPU-minutes."]}}